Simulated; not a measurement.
{"formula": "Cu2InBSe4", "space_group": "I-4", "property": "point defect", "of": {"defect": "Cu vacancy", "site": ["Cu", "2c", 0, 0.5, 0.25]}, "method": {"name": "r²SCAN supercell at one k-point, searched from several starting structures in PBEsol, corrected for its size, and set against HSE06's band edges", "program": "VASP 6.6.1, with our DFT code for the band edges and the permittivity, and pydefect 0.10.1 for the correction"}, "notes": ["Charges from +1 to −1 were calculated, in a supercell of 48 atoms whose images lie 10.3 Å apart. There, at one mean-value k-point, away from Γ, VASP relaxed seven defect structures with PBEsol, and then, with r²SCAN, the best at each charge that the defect held. A relaxation stops, often at its first step in the second functional, once it is predicted to gain under 4 meV more in the first or 8 meV in the second, and that gain is counted. One that runs out of steps may have up to 50 meV left. The size correction (after Kumagai and Oba) uses a static permittivity of 11.8. Of two sites it is on the one that is lowest at a charge of −1, by 0.10 eV in PBEsol. Its other charges were started only there, and on another site its levels may differ.", "The remaining notes are on the crystal's structure and ground state.", "r²SCAN puts Cu's and Ag's filled d levels too high, so such a compound's gap is typically 0.6 to 1.1 eV too narrow, and can close."], "caution": "Some of these results are doubtful; see the notes after them.", "structure": {"cell": {"a": 5.515, "c": 10.827}, "sites": [["Cu", "2a", 0, 0, 0], ["Cu", "2c", 0, 0.5, 0.25], ["In", "2b", 0, 0, 0.5], ["B", "2d", 0, 0.5, 0.75], ["Se", "8g", 0.2059, 0.2615, 0.8579]], "relaxed_in": "r²SCAN", "starting_structure": "a calculated one from the Open Quantum Materials Database"}, "values": {"host_band_gap_eV": 1.72, "stable_charges": [0, -1], "transition_levels": [{"charges": "0/-1", "above_valence_band_eV": 0.09, "below_conduction_band_eV": 1.63, "kind": "shallow acceptor"}], "formation_energy_with_fermi_level_at_valence_band_top_eV": {"0": 0.36, "-1": 0.45}, "formation_energy_with_fermi_level_in_mid_gap_eV": -0.41, "growth_for_these_energies": {"favours_the_defect": "most", "chemical_potentials_from_elements_at_0_K_eV": {"Cu": -0.35}, "in_equilibrium_with": ["the phases into which the crystal would decompose, in its place", "solid BSe from our own calculations", "solid Cu₂InSe₃ from OQMD", "solid BSe₂ from the Materials Project", "solid CuInSe₂ from the Materials Project"]}, "opposite_growth": {"chemical_potentials_from_elements_at_0_K_eV": {"Cu": -0.13}, "in_equilibrium_with": ["the phases into which the crystal would decompose, in its place", "solid BSe from our own calculations", "solid B₇Se₃ from our own calculations", "solid Cu₃BSe₄ from Alexandria"], "adds_to_formation_energy_eV": 0.22}}, "ground_state": {"method": "r²SCAN", "program": "our DFT code", "energy_above_hull_meV_per_atom": 51, "magnetic_order": "none"}, "notes_on_the_results": {"notes": ["Aligned by the mean electrostatic potential, HSE06's valence-band top lies 0.55 eV below r²SCAN's, and its conduction-band bottom 0.18 eV above r²SCAN's, whose gap is 0.98 eV with the supercell's settings. Unless it is said below, a deep level stays put while those edges move, so its depth changes by that edge's shift.", "The level (0/−1) is shallow: no deeper state of its hole was found by a search that began in PBEsol, and a hydrogen-like model with a calculated band mass of 0.89 free-electron masses binds it by roughly 0.087 eV.", "At a charge of −1, its 4 nearest Se (at first 2.46 Å away) move about 0.05 Å inwards.", "These energies put the crystal 51 meV per atom above its competing phases of other formulas, so it is taken as level with them, which narrows the chemical potentials' range or fixes them.", "With the Fermi level less than 1.27 eV below the conduction-band bottom its energy is below zero, so it would form until it had pushed the Fermi level back. No growth is in equilibrium with so unstable a crystal. Its own atoms' chemical potentials are on average 0.05 eV higher than those that are used, and one element's may be many times that, which would shift the formation energies, but not the levels."], "on_the_method": {"known_error": "This sort of defect wasn't checked systematically, but donors' levels deeper than 0.1 eV were 0.4 eV from measured ones on average, and anion vacancies' 0.6 eV; formation energies were 0.5 eV off for Schottky and Frenkel pairs, nearly all in halides, and a like calculation of neutral oxygen vacancies was 0.8 eV off."}}, "run_times": {"this_property": ["Our DFT code, r²SCAN single point (8 atoms, 4×4×4 k-mesh): 8 s on 4 vCPUs (AMD EPYC).", "Our DFT code, HSE06 single point with band energies (8 atoms, 5×5×5 k-mesh, bands at 2 k-points): 72 s on 16 vCPUs (AMD EPYC).", "Our DFT code, r²SCAN single point with band energies (8 atoms, 128 k-points, bands at 4 k-points): 11 s on 4 vCPUs (AMD EPYC).", "Our DFT code, r²SCAN DFPT Γ-point phonons, permittivity and Born charges with their ground state (8 atoms, 128 k-points, 432-point k-mesh for the density and further k-points of its own for the field's response): 2.2 min on 16 vCPUs (AMD EPYC).", "pydefect, finite-size charge corrections, 6 runs: 2 s each on 4 vCPUs, summing to 12 s.", "Its runs, timed or not, include those on the perfect crystal, and any on an element, but not those behind its hull of competing phases."]}}